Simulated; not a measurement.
{"what": "The passage of one Ti atom through monolayer InSe with one Se vacancy in the upper face.", "series": ["Metals through monolayer InSe with one Se vacancy in the upper face (the metal changes)", "Ti through openings in monolayer InSe (the opening changes)", "Ti through sheets with one chalcogen vacancy in the upper face (the sheet changes)"], "method": "Plane-wave PAW DFT in our DFT code, with a smooth cutoff about 450 eV, Gaussian smearing of 0.01 eV, a dipole correction and a search for lower electronic states at each minimum and top. Structures, and every value that names no other method, are from r²SCAN+rVV10 on Γ alone, at its own lattice constant. The values of HSE06+rVV10, rev-vdW-DF2, RPBE are single points at those structures, and not their own minima or saddles. HSE06's rVV10 has our DFT code's own fitted damping. RPBE has no dispersion. Each value under energies includes the change that r²SCAN+rVV10 gave on a Γ-centred 3×3 k-mesh. The periodic cell is neutral, with one guest, and the sheet free-standing, with no substrate, metal film or field. Energies are static, with no zero-point or thermal terms, and with collinear spin and no spin–orbit coupling.", "search": "The learned potential PET-MAD-S 1.6 proposed the structures: it dropped the atom on up to ten spots of each face (or of one, where they're alike) and put it at 16 random places in the sheet, all within 2.9 Å of the defect's middle, and relaxed 7 ways through, of which 3 had their minima relaxed in DFT. The minima and tops given here were then relaxed in r²SCAN+rVV10, with every atom free and the cell fixed, the tops by a climbing elastic band. The atom was also dropped into the widest channel in r²SCAN+rVV10 itself. The path is the lowest over all those hops, which may be joined through copies by symmetry. Hops that looked far lower than the highest weren't climbed. No path was tried on which the atom stays behind in place of one of the sheet's, so a lower route may exist.", "lab_check": "The barriers are unchecked, as we found no measured one for a metal's passage through a known opening. Against related measurements, mostly on supported sheets or bulk crystals, r²SCAN+rVV10 missed two of our marks. Taking a top under the free atom's energy plus 0.3 eV as passable, it gave 4 of 5 reported outcomes (3 of them inferred with DFT's help), but not the only one that was blocked, Au at bilayer silica. For K on graphene it gave a binding 46% (0.46 eV) stronger, and a height just over 7% lower, than those on graphite, against marks of 25% and 7%. It met our marks on 6 bond lengths in graphene's holes (1.2% off on average; 4 are EXAFS fits of N-doped carbon powders) and on adatoms' sites and magnetism (5 of 6 right, but not Co's site).", "known_errors": "The search can miss a lower path or minimum. A second one, with other random starts and twice the effort, moved 5 of 58 random cases' barriers by over 0.1 eV: one down by 0.4 eV (53%), and four up by 8 to 14%. Another learned potential led DFT to a barrier over 0.1 eV lower in 2 of 27 (by 4 to 5%), and to such a deeper minimum in 1 of 28 (by 7% of its binding). Cells about twice as large moved 10 barriers by 0.05 eV on average (1.5% of their mean, but 45% of the smallest), and their binding energies by up to 7%, though the cases that depend most on the k-mesh weren't among them. In 4 cases VASP, on the same structures, differed by up to 0.02 eV in the barrier (at most 8%) and up to 0.13 eV in the binding energy (29% of that one).", "definitions": "A minimum counts if the guest has pulled none of the sheet's atoms from its place and lies within 3.7 Å of the defect's axis, or else only where no other was found. A landing is the lowest such one that an atom dropped from that side relaxed into, which can lie within the sheet, or at which the proposed paths stopped at over 3.2 Å from the middle on that side, if the way from there has the same top. A barrier is the path's top over that landing, so it leaves out the energy to get away again afterwards. The binding energy is the free atom's and the empty sheet's, less that of the deepest minimum that counts, which needn't lie on the path. A height is over the sheet's middle plane, as that lies about the atom. The solid metal is hcp Ti. An atom is out of its place if it has lost over half of its bonds or, except at a landing, if the guest has taken its site. Such exchanges weren't searched for, and can lie much deeper.", "empty_sheet": {"cell": "In32Se31", "unstrained_lattice_constant_A": 4.007, "faces_are_alike": false, "widest_straight_channel_radius_to_the_nuclei_A": 2.16, "cell_moment_muB": {"r²SCAN+rVV10": 0.0, "HSE06+rVV10": 0.0, "rev-vdW-DF2": 0.0, "RPBE": 0.0}, "highest_filled_and_lowest_empty_level_from_the_upper_vacuum_eV": {"r²SCAN+rVV10": [-5.92, -4.2], "HSE06+rVV10": [-6.11, -4.07]}, "about": "This is the lowest form that was found from starts near the plain cut. One whose atoms have hopped to other sites could be lower.", "largest_move_as_the_opening_relaxed_A": 0.35}, "free_atom_moment_muB": {"r²SCAN+rVV10": 4.0, "HSE06+rVV10": 2.0, "rev-vdW-DF2": 3.47, "RPBE": 3.67}, "outcome": "On the way from below the atom meets a trap, out of which it has to climb about 0.8 eV in r²SCAN+rVV10, more than the barrier from that side. In r²SCAN+rVV10 the opening holds the atom 2.6 eV more tightly than the perfect sheet does, so getting away costs more than passing.", "energies": {"barrier_from_above_eV": {"r²SCAN+rVV10": 0.64, "HSE06+rVV10": 0.64, "rev-vdW-DF2": 0.52, "RPBE": 0.7}, "barrier_from_below_eV": {"r²SCAN+rVV10": 0.38, "HSE06+rVV10": 0.3, "rev-vdW-DF2": 0.65, "RPBE": 0.79}, "binding_energy_eV": {"r²SCAN+rVV10": 4.21, "HSE06+rVV10": 3.95, "rev-vdW-DF2": 4.68, "RPBE": 4.04}, "top_over_the_free_atom_eV": {"r²SCAN+rVV10": -2.8, "HSE06+rVV10": -2.69, "rev-vdW-DF2": -3.05, "RPBE": -2.32}, "top_over_the_deepest_minimum_eV": {"r²SCAN+rVV10": 1.41, "HSE06+rVV10": 1.26, "rev-vdW-DF2": 1.64, "RPBE": 1.72}, "deepest_minimum_over_the_solid_metal_eV": {"r²SCAN+rVV10": 0.67}, "top_over_the_solid_metal_eV": {"r²SCAN+rVV10": 2.07}, "deepest_minimum_over_an_adatom_on_the_perfect_sheet_eV": {"r²SCAN+rVV10": -2.61, "HSE06+rVV10": -2.47, "rev-vdW-DF2": -2.6, "RPBE": -2.55}, "top_over_an_adatom_on_the_perfect_sheet_eV": {"r²SCAN+rVV10": -1.2, "HSE06+rVV10": -1.2, "rev-vdW-DF2": -0.96, "RPBE": -0.82}}, "agreement": {"barrier_from_above": "The 4 functionals span 0.18 eV (28% of r²SCAN+rVV10's value), and agree on the sign.", "binding_energy": "The 4 functionals span 0.73 eV (17% of r²SCAN+rVV10's value), and agree on the sign.", "top_over_the_free_atom": "The 4 functionals span 0.73 eV (26% of r²SCAN+rVV10's value), and agree on the sign."}, "rates": {"about": "log₁₀ of the passages a second of an atom at the upper landing, by Arrhenius's law with an assumed, and not calculated, attempt frequency of 10¹³ per second. It leaves out getting away on the far side, and the atom's leaving by easier ways.", "at_100_C": {"r²SCAN+rVV10": 4.4, "HSE06+rVV10": 4.4, "rev-vdW-DF2": 6.0, "RPBE": 3.5, "spread_in_decades": 2.4}, "at_400_C": {"r²SCAN+rVV10": 8.2, "HSE06+rVV10": 8.2, "rev-vdW-DF2": 9.1, "RPBE": 7.8, "spread_in_decades": 1.3}}, "landing_from_above": {"height_A": 3.01, "nearest_neighbours_A": {"Se": [2.66, 2.66], "In": [2.78, 2.78, 3.21]}, "guest_hirshfeld_moment_muB": 1.81, "guest_bader_charge_e": 1.07, "largest_move_of_a_sheet_atom_A": 0.51, "cell_moment_muB": {"r²SCAN+rVV10": 2.0, "HSE06+rVV10": 2.0, "rev-vdW-DF2": 2.0, "RPBE": 2.0}, "highest_filled_and_lowest_empty_level_from_the_upper_vacuum_eV": {"r²SCAN+rVV10": [-5.09, -4.06], "HSE06+rVV10": [-5.21, -3.92]}}, "landing_from_below": {"height_A": -3.15, "nearest_neighbours_A": {"Se": [2.45, 2.45, 2.57], "In": [2.76, 3.08]}, "guest_hirshfeld_moment_muB": 1.22, "guest_bader_charge_e": 1.31, "sheet_bonds_opened": ["In–Se from 2.65 to 3.49 Å"], "largest_move_of_a_sheet_atom_A": 0.8, "cell_moment_muB": {"r²SCAN+rVV10": 2.0, "HSE06+rVV10": 2.0, "rev-vdW-DF2": 2.0, "RPBE": 2.0}, "highest_filled_and_lowest_empty_level_from_the_upper_vacuum_eV": {"r²SCAN+rVV10": [-5.02, -4.49], "HSE06+rVV10": [-5.15, -4.41]}}, "deepest_minimum": {"height_A": -0.1, "nearest_neighbours_A": {"In": [2.72, 2.72, 2.72, 2.79, 2.79, 2.8], "Se": [2.72]}, "guest_hirshfeld_moment_muB": 0.0, "guest_bader_charge_e": 1.11, "largest_move_of_a_sheet_atom_A": 0.27, "cell_moment_muB": {"r²SCAN+rVV10": 0.0, "HSE06+rVV10": 0.0, "rev-vdW-DF2": 0.0, "RPBE": 0.0}, "highest_filled_and_lowest_empty_level_from_the_upper_vacuum_eV": {"r²SCAN+rVV10": [-5.51, -4.49], "HSE06+rVV10": [-5.78, -4.16]}}, "top_of_the_path": {"height_A": 1.98, "nearest_neighbours_A": {"Se": [2.4, 2.51], "In": [2.73, 2.83, 2.85]}, "guest_hirshfeld_moment_muB": 1.42, "guest_bader_charge_e": 1.19, "sheet_bonds_opened": ["In–Se from 2.68 to 4.40 Å"], "sheet_bonds_made": ["In–In from 3.40 to 2.75 Å"], "largest_move_of_a_sheet_atom_A": 1.25, "cell_moment_muB": {"r²SCAN+rVV10": 2.0, "HSE06+rVV10": 2.0, "rev-vdW-DF2": 2.0, "RPBE": 2.0}, "highest_filled_and_lowest_empty_level_from_the_upper_vacuum_eV": {"r²SCAN+rVV10": [-5.27, -4.51], "HSE06+rVV10": [-5.46, -4.38]}, "energy_of_bending_the_sheet_alone_eV": 2.84}, "lower_minimum_with_an_atom_of_the_sheet_out_of_its_place": {"under_the_deepest_that_counts_eV": 0.4, "height_A": -1.59, "from_the_axis_A": 2.33, "nearest_neighbours_A": {"Se": [2.43, 2.43, 2.5], "In": [2.71, 2.92]}, "sheet_bonds_opened": ["In–Se from 2.68 to 4.20 Å", "In–Se from 2.68 to 4.21 Å", "In–Se from 2.65 to 4.57 Å", "In–Se from 2.65 to 4.01 Å", "In–Se from 2.65 to 4.01 Å"], "sheet_bonds_made": ["In–Se from 4.66 to 2.80 Å", "In–In from 3.41 to 2.75 Å", "In–In from 3.40 to 2.75 Å", "In–Se from 4.64 to 2.67 Å", "In–Se from 4.64 to 2.67 Å"]}, "path": {"about": "From above to below, in r²SCAN+rVV10, without the finer mesh. Energies count from the landing from above, and the images' include the smearing's entropy.", "steps": [{"minimum_eV": 0.0, "height_A": 3.01, "nearest_neighbours_A": {"Se": [2.66, 2.66], "In": [2.78, 2.78, 3.21]}}, {"hop": "climbed", "top_eV": 0.17, "images_height_A": [3.01, 3.04, 3.05, 3.14, 3.17], "images_eV": [0.0, 0.09, 0.17, 0.11, 0.07], "images_cell_moment_muB": [2.0, 2.0, 2.0, 2.0, 2.0]}, {"minimum_eV": 0.07, "height_A": 3.17, "nearest_neighbours_A": {"Se": [2.43, 2.48], "In": [2.84, 2.92, 3.09]}}, {"hop": "climbed", "top_eV": 0.65, "images_height_A": [3.17, 2.89, 1.98, 1.13, 0.62, 0.33, 0.18], "images_eV": [0.07, 0.25, 0.65, 0.45, 0.37, 0.15, -0.12], "images_cell_moment_muB": [2.0, 2.0, 2.0, 2.0, 2.0, 2.0, 2.0]}, {"minimum_eV": -0.12, "height_A": 0.18, "nearest_neighbours_A": {"Se": [2.56, 2.68], "In": [2.79, 2.83, 2.93, 2.93, 2.93]}}, {"hop": "climbed", "top_eV": 0.63, "images_height_A": [0.18, -0.09, -0.83, -0.94, -1.32, -1.75, -2.41, -3.05, -3.15], "images_eV": [-0.12, 0.16, 0.24, 0.28, 0.33, 0.57, 0.63, 0.1, 0.19], "images_cell_moment_muB": [2.0, 2.0, 2.0, 2.0, 2.0, 2.0, 0.0, 0.0, 2.0], "its_dips_relaxed": [{"minimum_eV": 0.09, "height_A": -3.06, "nearest_neighbours_A": {"Se": [2.3, 2.61, 2.65], "In": [2.75, 2.77]}}]}, {"minimum_eV": 0.19, "height_A": -3.15, "nearest_neighbours_A": {"Se": [2.45, 2.45, 2.57], "In": [2.76, 3.08]}}], "crosses_this_far_from_the_axis_A": 2.3, "higher_paths_tops_eV": [0.83]}, "structures": {"about": "Cartesian positions in Å, from r²SCAN+rVV10, of the guest and of 24 of the sheet's atoms about its way.", "cell": [[16.03, 0.0, 0.0], [-8.015, 13.882, 0.0], [0.0, 0.0, 19.0]], "empty": ["In -1.70 0.98 1.35", "In -1.94 1.12 -1.46", "Se 0.00 0.00 -2.88", "Se -1.94 3.34 2.62", "Se -2.00 3.47 -2.66", "In 0.00 -1.97 1.35", "In 0.00 -2.24 -1.46", "Se 1.92 -3.35 2.62", "Se 2.01 -3.47 -2.66", "In 1.70 0.98 1.35", "In 1.94 1.12 -1.46", "Se 3.86 0.01 2.62", "In 0.00 4.62 1.38", "In 0.00 4.64 -1.40", "Se 1.94 3.34 2.62", "Se 2.00 3.47 -2.66", "In -5.96 1.16 1.42", "In -6.00 1.16 -1.37", "Se -3.86 0.01 2.62", "Se -4.01 0.00 -2.66", "In -4.00 -2.31 1.38", "In -4.02 -2.32 -1.40", "Se -1.92 -3.35 2.62", "Se -2.01 -3.47 -2.66"], "landing_from_above": ["Ti -1.22 -0.71 2.91", "In -1.74 1.42 1.19", "In -2.02 1.23 -1.58", "Se -0.02 -0.01 -2.79", "Se -2.05 3.57 2.68", "Se -2.00 3.57 -2.80", "In 0.36 -2.22 1.19", "In 0.05 -2.36 -1.58", "Se 2.07 -3.56 2.68", "Se 2.10 -3.52 -2.81", "In 1.32 0.77 1.62", "In 1.85 1.07 -1.18", "Se 3.82 -0.03 2.65", "In 0.00 4.67 1.42", "In -0.03 4.64 -1.38", "Se 1.88 3.32 2.65", "Se 1.97 3.39 -2.53", "In -5.98 1.20 1.39", "In -5.99 1.14 -1.41", "Se -3.77 0.02 2.63", "Se -4.05 0.00 -2.76", "In -3.96 -2.29 1.32", "In -3.97 -2.29 -1.47", "Se -1.87 -3.28 2.63", "Se -2.02 -3.51 -2.76"], "landing_from_below": ["Ti -2.13 -0.83 -3.20", "In -1.58 1.37 1.65", "In -2.01 0.99 -1.14", "Se 0.22 -0.18 -2.98", "Se -2.03 3.68 2.92", "Se -1.98 3.31 -2.55", "In 0.27 -1.97 1.43", "In 0.16 -2.45 -1.39", "Se 2.06 -3.50 2.69", "Se 2.11 -3.56 -2.80", "In 1.44 0.81 1.53", "In 1.93 1.14 -1.25", "Se 3.87 0.01 2.63", "In -0.02 4.68 1.52", "In -0.05 4.58 -1.27", "Se 1.95 3.33 2.63", "Se 1.96 3.45 -2.57", "In -5.87 1.17 1.33", "In -6.03 1.14 -1.49", "Se -3.82 0.11 2.63", "Se -4.51 -0.25 -3.24", "In -3.92 -2.17 1.36", "In -4.18 -2.29 -1.42", "Se -1.85 -3.27 2.53", "Se -2.06 -3.37 -2.81"], "deepest_minimum": ["Ti 0.00 0.00 -0.18", "In -1.76 1.02 1.62", "In -2.10 1.21 -1.58", "Se 0.00 0.00 -2.90", "Se -2.01 3.45 2.71", "Se -2.03 3.55 -2.75", "In 0.00 -2.04 1.61", "In 0.00 -2.42 -1.58", "Se 1.99 -3.46 2.71", "Se 2.06 -3.53 -2.75", "In 1.76 1.02 1.62", "In 2.10 1.21 -1.58", "Se 3.99 0.01 2.71", "In 0.00 4.58 1.42", "In 0.00 4.60 -1.38", "Se 2.01 3.45 2.71", "Se 2.03 3.55 -2.74", "In -5.98 1.16 1.41", "In -6.02 1.16 -1.38", "Se -3.99 0.01 2.71", "Se -4.09 -0.02 -2.75", "In -3.96 -2.29 1.42", "In -3.99 -2.30 -1.38", "Se -1.99 -3.47 2.71", "Se -2.06 -3.53 -2.75"], "top_of_the_path": ["Ti -2.37 -0.84 2.07", "In -0.51 1.12 1.68", "In -1.90 0.83 -0.90", "Se 0.06 0.01 -2.58", "Se -1.85 3.32 2.75", "Se -1.95 3.18 -2.28", "In 0.10 -2.03 1.36", "In 0.14 -2.38 -1.43", "Se 1.94 -3.41 2.65", "Se 2.06 -3.57 -2.83", "In 2.16 1.56 1.17", "In 2.19 1.24 -1.59", "Se 3.83 0.07 2.58", "In 0.06 4.64 1.51", "In 0.05 4.55 -1.28", "Se 2.21 3.70 2.73", "Se 2.02 3.59 -2.79", "In -6.23 1.22 1.42", "In -6.02 1.14 -1.35", "Se -4.53 -0.19 2.87", "Se -3.94 0.01 -2.47", "In -4.54 -2.50 1.25", "In -4.13 -2.40 -1.51", "Se -2.20 -3.30 2.56", "Se -2.01 -3.40 -2.69"]}, "run_times": ["relaxation with r²SCAN+rVV10 in our DFT code (4 atoms): 9 s on 8 vCPUs (AMD EPYC).", "starting structures, relaxed by the learned potential PET-MAD-S 1.6 (63 atoms): 28 s on 4 vCPUs (AMD EPYC).", "r²SCAN+rVV10 relaxations in our DFT code, with searches for lower electronic states, 29 runs (63 to 64 atoms): 47 to 890 s each on 16 vCPUs (AMD EPYC, Intel Xeon).", "a search for resting places and paths, by the learned potential PET-MAD-S 1.6 (64 atoms): 1,227 s on 8 vCPUs (AMD EPYC).", "r²SCAN+rVV10 climbing elastic band in our DFT code, with a search for lower electronic states at its top, 8 runs (64 atoms): 1,214 to 3,496 s each on 16 vCPUs (AMD EPYC, Intel Xeon).", "single points in our DFT code, with searches for lower electronic states, by r²SCAN+rVV10, rev-vdW-DF2, RPBE, 6 runs (1 to 64 atoms): 320 to 1,395 s each on 16 vCPUs (AMD EPYC, Intel Xeon).", "HSE06+rVV10 single point in our DFT code, started from r²SCAN+rVV10's, with searches for lower electronic states, 5 runs (63 to 64 atoms): 25 to 51 s each on one H200.", "single points in our DFT code, with searches for lower electronic states, by r²SCAN+rVV10 (63 atoms): 163 s on 16 vCPUs (AMD EPYC).", "HSE06+rVV10 single point in our DFT code, started from r²SCAN+rVV10's, with searches for lower electronic states (1 atoms): 15 s on one H100.", "r²SCAN+rVV10 single points of the free atom in our DFT code, from 2 starts of its spin, with searches for lower electronic states (1 atoms): 104 s on 8 vCPUs (AMD EPYC).", "rev-vdW-DF2 single points of the free atom in our DFT code, from 2 starts of its spin, with searches for lower electronic states (1 atoms): 72 s on 8 vCPUs (AMD EPYC).", "RPBE single points of the free atom in our DFT code, from 2 starts of its spin, with searches for lower electronic states (1 atoms): 42 s on 8 vCPUs (AMD EPYC).", "HSE06+rVV10 single points of the free atom in our DFT code, from 2 starts of its spin, with searches for lower electronic states (1 atoms): 213 s on 8 vCPUs (AMD EPYC).", "r²SCAN+rVV10 relaxation of the solid metal in our DFT code (2 atoms): 10 s on 8 vCPUs (AMD EPYC)."]}